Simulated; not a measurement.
{"formula": "CdTiO3", "space_group": "Pmc2_1", "property": "band gap under pressure", "method": {"name": "r²SCAN, from cells of slightly less and more volume with the shape and atoms relaxed, at 0 K", "program": "dft", "known_error": "In our tests of r²SCAN on nine mostly stiff crystals without moments, the gap's dE/d ln V was on average 1.0 eV from the measured one and its dE/dP 7 meV per GPa, though a soft crystal's error per GPa can be many times that."}, "notes": ["The remaining notes are on the crystal's structure and ground state.", "A real form can lie above another if it is made at high pressure or temperature. DFT can also misrank two forms, as r²SCAN puts rutile above anatase, and hcp Co above bcc.", "The gap in r²SCAN is typically 20 to 30% too narrow, by our tests."], "caution": "Some of these results are doubtful; see the notes after them.", "structure": {"cell": {"a": 7.612, "b": 5.32, "c": 5.442}, "sites": [["Cd", "2a", 0, 0.2372, 0], ["Cd", "2b", 0.5, 0.2537, 0.0816], ["Ti", "4c", 0.2493, 0.2549, 0.5315], ["O", "2a", 0, 0.3424, 0.5796], ["O", "2b", 0.5, 0.1605, 0.5208], ["O", "4c", 0.2014, 0.0516, 0.2541], ["O", "4c", 0.2971, 0.4505, 0.8487]], "relaxed_in": "r²SCAN", "starting_structure": "a calculated one from the Materials Project"}, "values": {"gap_slope_with_pressure_meV_per_GPa": null, "gap_slope_with_log_volume_eV": null, "least_direct_gap_slope_with_log_volume_eV": null, "hydrostatic_bulk_modulus_GPa": 175}, "measured": ["Measured on CdTiO3 (perovskite, Pnma): bulk modulus 212 GPa (adiabatic aggregate value).", "Measured on CdTiO3 (phase not stated): bulk modulus 214 GPa."], "ground_state": {"method": "r²SCAN", "program": "dft", "energy_above_hull_meV_per_atom": 26, "band_gap_eV": 2.83, "magnetic_order": "none"}, "notes_on_the_results": {"notes": ["With 2% less and more volume (steps of 0.02 in ln V), and the shape and atoms relaxed, the pressure changes by +3.74 and −3.27 GPa, which is a bulk modulus of 175 GPa. Each 1% of volume changes a by 0.22%, b by 0.37% and c by 0.40%.", "The r²SCAN gap changes by −106 meV when squeezed and by +60 meV when stretched. Those make no single slope. The squeezed side alone gives a dE/d ln V of 5.32 eV and the stretched side 3.02, and neither counts as a result.", "The least direct gap changes by −107 meV when squeezed and by +60 meV when stretched. Those make no single slope. The squeezed side alone gives a dE/d ln V of 5.33 eV and the stretched side 3.01, and neither counts as a result.", "Its elastic constants didn't settle whether the structure is mechanically stable, and these results are for it with its symmetry kept.", "The remaining notes are on the crystal's structure and ground state.", "The crystal lies 26 meV per atom above another structure of this formula, one from the Materials Project in space group R-3."]}, "run_times": {"this_property": ["r²SCAN relaxation in a fixed cell, 6 runs (20 atoms, 200 k-points): from 14 s (1 step) to 70 s (6 steps) on 16 vCPUs (Intel Xeon), summing to 4.8 min.", "r²SCAN single point with band energies (20 atoms, 54 k-points, bands at 42 k-points): 39 s on 4 vCPUs (Intel Xeon).", "r²SCAN single point with band energies, 2 runs (20 atoms, 36 k-points, bands at 54 k-points): 19 to 20 s each on 16 vCPUs (Intel Xeon).", "Together these used 90 vCPU-minutes."]}}